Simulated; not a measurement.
{"formula": "CsNaTe", "space_group": "P4/nmm", "property": "point defect", "of": {"defect": "Cs on Na's site"}, "method": {"name": "HSE06 supercell at one k-point, with the atoms held where r²SCAN+rVV10 left them after a search in PBEsol, and corrected for its size", "program": "VASP 6.6.1, with our DFT code for the band gap and the permittivities, and pydefect 0.10.1 for the correction", "known_error": "This sort of defect wasn't checked systematically, but donors' levels deeper than 0.1 eV were 0.3 eV from measured ones on average, and anion vacancies' 0.5 eV; it binds localised holes less deeply than our study in r²SCAN, by up to 2 eV in the widest gaps."}, "notes": ["Charges from +2 to −2 were calculated, in a supercell of 48 atoms whose images lie 13.6 Å apart. There, at one mean-value k-point, away from Γ, VASP relaxed 17 defect structures with PBEsol, and then, with r²SCAN+rVV10, the best at each charge that the defect held. A relaxation stops, often at its first step in the second functional, once it is predicted to gain under 4 meV more in the first or 8 meV in the second, and that gain is counted. One that runs out of steps may have up to 50 meV left. The size correction (after Kumagai and Oba) uses a static permittivity of 7.3 to 7.6 by axis.", "An electron that might trap itself beside it wasn't sought. Only the nearest neighbours are listed, so longer bonds may be left out.", "The remaining notes are on the crystal's structure and ground state.", "The gap in r²SCAN+rVV10 is typically 20 to 30% too narrow, by our tests.", "With spin–orbit coupling a gap in r²SCAN+rVV10 is usually too narrow, so it needn't be nearer the real one than the gap without."], "caution": "Some of these results are doubtful; see the notes after them.", "structure": {"origin_choice": 2, "cell": {"a": 5.278, "c": 8.508}, "sites": [["Cs", "2c", 0.25, 0.25, 0.3449], ["Na", "2a", 0.75, 0.25, 0], ["Te", "2c", 0.25, 0.25, 0.7998]], "relaxed_in": "r²SCAN+rVV10", "starting_structure": "a calculated one from the Materials Project"}, "values": {"host_band_gap_eV": 2.9, "stable_charges": [0], "transition_levels": []}, "ground_state": {"method": "r²SCAN+rVV10", "program": "our DFT code", "energy_above_hull_meV_per_atom": 0, "magnetic_order": "none"}, "notes_on_the_results": {"notes": ["VASP then ran HSE06 on two of the defect's structures and on the perfect cell, with the atoms held. Those are the states that were stable in r²SCAN or might become so, and the hybrid hasn't tested any other charge. The valence-band top is the perfect cell's highest level, moved by r²SCAN's step from its k-point to the true top, and the gap of 2.9 eV is HSE06's by our DFT code. These values leave out spin–orbit coupling, which narrows the ground state's gap by 0.25 eV.", "The defect is neutral at every Fermi level, with no level found in the gap. No positive state was found to be stable in the gap. No negative state was found to be stable in the gap.", "Counting from the valence-band top, the study from r²SCAN+rVV10's energies, in the same gap, has (+1/0) at 0.18 eV. That study's energy at a charge of +1 isn't plain r²SCAN's, whose self-interaction tends to spread a carrier. The trapped hole's energy is taken from its orbital, as calculated in the same structure without that carrier.", "At a charge of 0, it has 4 Te at 3.49 Å, 4 Na at 3.77 Å and 4 Cs at 4.01 Å, where Na had 4 Te at 3.14 Å, 4 Na at 3.73 Å and 4 Cs at 3.95 Å.", "In HSE06 some of the charge is in a band at a charge of +1, so that state is left out.", "HSE06 often makes so wide a gap too narrow, by a few tenths of an eV or, in the widest, by over 2 eV, so levels may lie further from one edge or both than is given, and one just inside the true gap may be missed.", "The remaining notes are on the crystal's structure and ground state.", "Learned potentials relaxed some other structures of this formula and put them higher, and DFT didn't calculate them, so one may still be lower."]}, "run_times": {"this_property": ["Our DFT code, r²SCAN single point, 2 runs (6 atoms): 7 s (36 k-points) and 8 s (150 k-points) on 4 vCPUs (AMD EPYC).", "Our DFT code, r²SCAN single point with band energies, 2 runs (6 atoms, 36 k-points): 8 s (bands at 12 k-points) and 12 s (bands at 46 k-points) on 4 vCPUs (AMD EPYC).", "Our DFT code, HSE06 single point with band energies (6 atoms, 75 k-points, bands at 2 k-points): 43 s on 16 vCPUs (Intel Xeon).", "Our DFT code, r²SCAN single point with band energies (6 atoms, 72 k-points, bands at 4 k-points): 13 s on 4 vCPUs (Intel Xeon).", "Our DFT code, r²SCAN DFPT Γ-point phonons, permittivity and Born charges with their ground state (6 atoms, 64 k-points, further k-points of its own for the field's response): 15 s on 16 vCPUs (AMD EPYC).", "pydefect, finite-size charge corrections, 17 runs: 2 to 4 s each on 4 vCPUs, summing to 45 s.", "Its runs, timed or not, include those on the perfect crystal, and the semilocal search for the defect's structures."]}}